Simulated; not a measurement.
{"formula": "SrYRu2Si2", "space_group": "P4mm", "property": "optical response and colour of a metal", "method": {"name": "r²SCAN", "program": "dft", "known_error": "In our tests on 21 metals, its reflectance near 633 nm missed the measured one by 4 percentage points in the median, but by 19 to 28 in copper, TiN and AuAl₂, and in an earlier test by 38 in VN."}, "notes": ["The spectrum is that of independent particles, without local fields or spin–orbit coupling. The free electrons' damping isn't calculated, but taken as 0.1 eV. The transitions between bands are smeared by 0.1 eV, and their lifetimes, which would smooth peaks and dips, are left out.", "A reflectance is a flat surface's at normal incidence, and the colour is that of its mirror reflection in daylight. They and ε are means over polarisations. The film is free-standing and has that mean ε, and the sunlight is AM1.5G. The sphere is far smaller than the wavelength, and a value for a range is a mean over photon energy. The dip is the lowest clear local minimum from 390 to 750 nm, and its place is only rough.", "The lowest plasmon is taken as the first energy at which ε₁ rises through zero with an ε₂ under 2, or under 5 if that zero is sharp. The strongest peak of energy loss can lie far higher."], "values": {"unscreened_plasma_energy_of_free_electrons_eV": 2.67, "least_unscreened_plasma_energy_over_polarisations_eV": 2.56, "polarisation_of_plasmon_and_onset": "along c", "lowest_plasmon_eV": 1.79, "interband_onset_eV": null, "width_of_clear_window_above_plasmon_eV": 0.0, "reflectance_percent": {"450 nm": 38, "550 nm": 42, "633 nm": 40, "650 nm": 39}, "permittivity_at_633_nm": {"ε1": 4.5, "ε2": 13}, "dip_in_reflectance": {"wavelength_nm": 660, "reflectance_percent": 38}, "interband_ε2": {"0.5 eV": 25, "0.75 eV": 25, "1 eV": 23, "1.25 eV": 21, "1.5 eV": 15, "2 eV": 13, "3 eV": 9.5, "5 eV": 7.4}, "colour_CIELAB": {"L*": 70, "a*": -1, "b*": 4, "C*": 4}, "sunlight_absorbed_by_an_opaque_piece_percent": 53, "daylight_through_a_10_nm_film_percent": 35, "width_of_hyperbolic_range_eV": 0.0, "absorption_of_a_small_sphere_in_water_um2_per_um3": {"400 to 700 nm": 18, "700 to 1350 nm": 8.2}, "mean_interband_ε2_from_800_to_2500_nm": 22}, "structure": {"cell": {"a": 4.228, "c": 7.215}, "sites": [["Sr", "1a", 0, 0, 0], ["Y", "1b", 0.5, 0.5, 0.3808], ["Ru", "2c", 0.5, 0, 0.6563], ["Si", "1a", 0, 0, 0.4972], ["Si", "1b", 0.5, 0.5, 0.8171]], "relaxed_in": "r²SCAN", "starting_structure": "a calculated one from the Open Quantum Materials Database"}, "ground_state": {"method": "r²SCAN", "program": "dft", "energy_above_hull_meV_per_atom": 87, "magnetic_order": "none"}, "notes_on_the_results": {"notes": ["The free electrons' plasma energy is 2.67 eV (2.6 across c and 2.9 along c). The plasmon is given for light polarised along c, where the crystal conducts best. With the transitions between bands, the lowest plasmon lies at 1.79 eV, where that polarisation's ε₁ rises through zero and ε₂, with the free electrons' part, is 4.9. With such a loss a zero counts only if its width is under a fifth of its energy, and this one's width is 0.35 eV. By axis, the lowest plasmons are: none under 8 eV (a zero at 0.52 eV is too damped) across c and 1.79 eV along c.", "Up to 8 eV, the mean ε₂ of the transitions between bands has a local peak of 9.1 at 4.3 eV. For light polarised along c, the ε₂ of the transitions between bands is already over 1 at 0.3 eV, the lowest energy that is looked at, so no onset is given. It is over 1 at the plasmon, so no clear window, in which it would stay under 1, opens there.", "At 633 nm, by axis, ε is 4.7 + 16i across c and 4.2 + 5.8i along c. Depending on the polarisation, it reflects 46% across c and 26% along c, a contrast of 20 points.", "Between 0.5 and 5 eV, a small sphere of it in water absorbs with its most prominent peak at 3.60 eV, where its cross-section for each volume is 39 μm² per μm³ and ε is −0.49 + 6.9i for the polarisation that absorbs most. By 5 eV that cross-section has risen further, to 60. The sphere's plasmon needs ε₁ near −3.5 and a small ε₂.", "From 0.53 eV to 1.79 eV, ε₁ is negative for one polarisation and positive for another, and that is the widest of several such stretches. But to count as hyperbolic it has to be larger in size than ε₂ in both, and no such range is 0.05 eV wide. Within that stretch it comes nearest at 1.24 eV, where ε is 8.1 + 23i across c and −6.6 + 18i along c."]}, "run_times": {"this_property": ["r²SCAN single point with independent-particle optics (6 atoms, 486 k-points, 90 bands, k·p interpolation between the k-points): 47 s on 4 vCPUs (AMD EPYC)."]}}